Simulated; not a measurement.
{"formula": "MnCu2Zn6", "space_group": "C2/m", "property": "plasma frequency and Fermi velocity", "method": {"name": "r²SCAN", "program": "The DFT code and BoltzTraP2 26.3.1", "known_error": "In our tests on 28 metals, its plasma frequencies missed the measured ones by 13% in the median and were mostly too high, most of all in the magnets Fe and FeSn, at 1.7 and 2.6 times the measured."}, "notes": ["BoltzTraP2 interpolated the bands from 5670 irreducible k-points. The sums over the Fermi surface are at 300 K, without spin–orbit coupling. The plasma frequency is Drude's, unscreened. All electrons are taken to have one mean free path λ, which isn't calculated. Correlations that make electrons heavier are left out.", "These are the figures of the magnetic order that is given, and can change much with that order.", "The remaining notes are on the crystal's structure and ground state.", "r²SCAN can give a metal moments that are too large, or that the real one lacks, and can choose the wrong order."], "caution": "The crystal's structure or ground state is in some doubt; see the notes after the results.", "structure": {"cell": {"a": 11.185, "b": 3.79, "c": 5.973, "beta": 108.3}, "sites": [["Mn", "2a", 0, 0, 0], ["Cu", "4i", 0.4425, 0, 0.6663], ["Zn", "4i", 0.1064, 0, 0.6583], ["Zn", "4i", 0.2201, 0, 0.3368], ["Zn", "4i", 0.3353, 0, 1.0039]], "relaxed_in": "r²SCAN", "starting_structure": "a calculated one from the Alexandria database"}, "values": {"plasma_frequency_eV": 5.39, "rms_fermi_velocity_1e5_m_per_s": 6.84, "resistivity_times_mean_free_path_1e-16_ohm_m2": 12.6, "lowest_plasma_frequency_eV": 4.46, "highest_plasma_frequency_eV": 6.18, "resistivity_times_mean_free_path_along_best_axis_1e-16_ohm_m2": 9.8, "resistivity_times_mean_free_path_along_worst_axis_1e-16_ohm_m2": 17.8}, "ground_state": {"method": "r²SCAN", "program": "dft", "energy_above_hull_meV_per_atom": 64, "magnetic_order": "antiferromagnetic"}, "notes_on_the_results": {"notes": ["The plasma frequency is 6.18 eV along b, 5.41 at 4° from the normal to the bc plane and 4.46 at 4° from c, with a root mean square of 5.39. On their own k-mesh, these sums have 0.32 states per eV and atom at the Fermi level.", "The resistivity times λ is 9.80 × 10⁻¹⁶ Ω m² along b, 12.4 at 5° from the normal to the bc plane and 17.8 at 5° from c, with a harmonic mean of 12.6.", "The remaining notes are on the crystal's structure and ground state.", "The crystal's relaxation moved far from the starting structure."]}, "run_times": {"this_property": ["r²SCAN single point with band energies, 24 runs (18 atoms, 432 k-points, spin-polarised): from 51 s (bands at 472 k-points) to 3.5 min (bands at 238 k-points) on 16 vCPUs, summing to 47 min.", "BoltzTraP2, band interpolation and Boltzmann transport, 4 runs (18 atoms, 20 bands): from 12 s (85 irreducible k-points) to 33 s (1,796 irreducible k-points) on 4 vCPUs (AMD EPYC), summing to 72 s.", "BoltzTraP2, band interpolation and Boltzmann transport (18 atoms, 20 bands, 5,670 irreducible k-points): 1.7 min on 32 vCPUs (AMD EPYC).", "Together these used 14 vCPU-hours."]}}